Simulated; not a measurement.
{"formula": "CeRh3", "space_group": "Pm-3m", "property": "relaxed structure and ground state", "method": {"name": "PBEsol", "program": "dft", "in_general": "The crystal is relaxed with density functional theory in a plane-wave PAW code, using PBEsol, a GGA functional, with spin. DFT starts from a learned potential's guess (PET-MAD or PET-OMat) where that lies near the starting structure, and from the starting structure too where the guess goes far. A few collinear magnetic orders are tried wherever a moment survives, and the relaxation keeps the starting symmetry unless such an order lowers it. All this is at 0 K, for perfectly ordered crystals, without zero-point energy, spin–orbit coupling, a Hubbard U or long-range dispersion forces."}, "notes": ["Ce's 4f electrons are in the valence. Functionals often place such levels poorly, and we haven't tested PBEsol on them."], "values": {"volume_Å3_per_atom": 15.98, "density_g_per_cm3": 11.66, "formation_energy_eV_per_atom": -0.588, "band_gap_eV": 0.0, "magnetic_order": "none"}, "structure": {"cell": {"a": 3.998}, "sites": [["Ce", "1a", 0, 0, 0], ["Rh", "3c", 0, 0.5, 0.5]], "relaxed_in": "PBEsol", "starting_structure": "a measured one from the Crystallography Open Database", "before_relaxation": {"space_group": "Pm-3m", "cell": {"a": 4.023}, "sites": [["Ce", "1a", 0, 0, 0], ["Rh", "3c", 0, 0.5, 0.5]]}}, "measured": ["Measured at an unlisted temperature: a = 4.023 Å (Harris et al., Journal of the Less-Common Metals 29, 299, 1972; COD 1524497). The relaxed volume is 1.9% smaller."], "notes_on_the_results": {"notes": ["Relaxed CeRh₃: space group Pm-3m, 4 atoms in the primitive cell, 15.98 Å³ per atom, 11.66 g/cm³", "Neighbours: Ce has 12 Rh at 2.83 Å [cuboctahedron]. Rh has 4 Ce at 2.83 Å and 8 Rh at 2.83 Å [cuboctahedron]. The shortest Ce–Ce distance is 4.00 Å.", "Formation energy: −0.588 eV per atom, from fcc Ce (space group Fm-3m) and fcc Rh (space group Fm-3m).", "Magnetism: no moments. No lower state came from starting with parallel spins.", "Band gap (PBEsol): none, so it is a metal. The density of states at the Fermi level, averaged over about 0.1 eV, is 0.78 per eV per atom."]}, "run_times": {"this_calculation": ["PBEsol single point, 4 runs (4 atoms): from 3 s (500 k-points, light settings) to 12 s (500 k-points, spin-polarised, light settings) on 4 vCPUs (Intel Xeon), summing to 30 s.", "PBEsol relaxation, 2 runs (4 atoms): 11 s (9×9×9 k-mesh, 5 steps) and 40 s (3,456 k-points, 4 steps) on 4 vCPUs (Intel Xeon).", "PBEsol single point with band energies (4 atoms, 686 k-points, bands at 140 k-points): 9 s on 4 vCPUs (Intel Xeon).", "Together these used 6.0 vCPU-minutes."]}}